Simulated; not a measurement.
{"formula": "Rb3PbPu3Se8", "space_group": "R-3m", "property": "relaxed structure and formation energy", "method": {"name": "r²SCAN+rVV10", "program": "dft", "known_error": "On compounds of Pa to Cm in our tests, with or without rVV10, it missed over 50 measured formation enthalpies by 0.07 to 0.08 eV per atom and 147 volumes by 2.2% on average."}, "notes": ["A learned potential took the relaxation's first steps, and DFT finished it. No distortion of lower symmetry was looked for, except any that an order of spins or orbitals brings, so the crystal may be unstable against one.", "The values with spin–orbit coupling rest on a further run, with no atom moved and the spins started along c. All the others leave it out. With Pa to Cm we haven't tested the coupling's effect on the formation energy against measurement, and it can differ much between functionals and between programs.", "The hull is built from a list of measured and predicted phases of these elements, in the same method. Most of those were relaxed by a learned potential and then loosely by DFT, which in a few left the potential's cell as it was.", "In our tests the cohesive energies of Th to Cm missed by up to 1 eV per atom.", "Without spin–orbit coupling, which lowers free atoms of Tl, Pb, Bi and Po, the cohesive energy is too high.", "The density takes Pu's mass number as 244.", "A label such as Se1 counts that element's sites, in the structure's order.", "The formation energy is relative to bcc Rb, fcc Pb, distorted δ-Pu (not its usual form, antiferromagnetic in r²SCAN+rVV10, unlike the real metal) and trigonal Se.", "Our list of phases has no other structure of this formula, so none was compared.", "A partly filled 5f shell has several states in r²SCAN, and a calculation can end in one that is up to 0.1 eV per atom above the lowest, with another gap and another ranking of the magnetic orders.", "The moments on plutonium are the spins alone, without the orbital moment, which opposes the spin and is usually as large or larger. The real moments on plutonium, and their order, may be quite different, or they may vanish. With five 5f electrons plutonium's real moment is about 1 μB at most, and with six it is zero, so a larger spin here doesn't mean a larger real moment.", "Plutonium has no stable isotope, so this crystal is radioactive.", "r²SCAN+rVV10 can give a metal moments that are too large, or that the real one lacks, and can choose the wrong order."], "caution": "Some of these results are doubtful; see the notes after them.", "values": {"formation_energy_eV_per_atom": -1.524, "energy_above_hull_meV_per_atom": 32, "cohesive_energy_eV_per_atom": 4.08, "band_gap_eV": 0.0, "states_at_fermi_level_per_eV_per_atom": 0.59, "unenhanced_sommerfeld_coefficient_mJ_per_K2_per_mol_of_atoms": 1.4, "density_g_per_cm3": 6.15, "volume_Å3_per_atom": 32.88, "magnetic_order": "ferromagnetic", "kind_of_order_is_decided_in_this_method": false, "net_moment_μB_per_formula_unit": 13.0, "formation_energy_with_spin_orbit_eV_per_atom": -1.516, "band_gap_with_spin_orbit_eV": 0.0, "states_at_fermi_level_with_spin_orbit_per_eV_per_atom": 0.85, "dimensions_of_bonding": 3, "is_polar": false, "nearest_neighbours_Å": {"Pu–Se": 2.85, "Pb–Se": 3.05, "Rb–Se": 3.42}, "neighbours": {"Rb": "6 Se (2 at 3.42 and 4 at 3.47 Å) [RbSe₆ octahedron, angles 77 to 103°]", "Pb": "6 Se at 3.05 Å [PbSe₆ octahedron, angles 84 to 96°]", "Pu": "6 Se (4 at 2.85 and 2 at 2.91 Å) [PuSe₆ octahedron, angles 84 to 96°]", "Se1": "3 Pu at 2.91 Å and 3 Rb at 3.42 Å", "Se2": "2 Pu at 2.85 Å, 1 Pb at 3.05 Å and 2 Rb at 3.47 Å"}, "lowest_mixture_of_other_formulas": [{"formula": "RbPuSe2", "space_group": "R-3m", "share_of_atoms": 0.648, "formation_energy_eV_per_atom": -1.82, "structure_is_by_analogy": true}, {"formula": "RbPu2Se6", "space_group": "Immm", "share_of_atoms": 0.171, "formation_energy_eV_per_atom": -1.411, "structure_is_by_analogy": true}, {"formula": "PbSe", "space_group": "Fm-3m", "share_of_atoms": 0.133, "formation_energy_eV_per_atom": -0.669, "structure_is_from": "the Materials Project"}, {"formula": "Rb2Se3", "space_group": "Cmc2_1", "share_of_atoms": 0.048, "formation_energy_eV_per_atom": -0.967, "structure_is_from": "the Materials Project"}], "energy_above_that_mixture_meV_per_atom": 32}, "structure": {"cell": {"a": 8.524, "c": 23.514}, "sites": [["Rb", "9d", 0.5, 0, 0.5], ["Pb", "3a", 0, 0, 0], ["Pu", "9e", 0.5, 0, 0], ["Se", "6c", 0, 0, 0.2674], ["Se", "18h", 0.1559, 0.8441, 0.6005]], "relaxed_in": "r²SCAN+rVV10", "before_relaxation": {"source": "a calculated one from the Alexandria database", "space_group": "R-3m", "cell": {"a": 8.571, "c": 23.874}, "sites": [["Rb", "9d", 0.5, 0, 0.5], ["Pb", "3a", 0, 0, 0], ["Pu", "9e", 0.5, 0, 0], ["Se", "6c", 0, 0, 0.2688], ["Se", "18h", 0.1551, 0.8449, 0.6019]]}}, "notes_on_the_results": {"notes": ["The states at the Fermi level are averaged over about 0.1 eV. Its bands overlap so little that this average may be what gives it most of them, so they and the Sommerfeld coefficient are only rough.", "Through its 6 Se, Pb shares edges with 6 Pu. Through its 6 Se, Pu shares edges with 2 Pb and 4 Pu. That count leaves out Rb.", "The magnetic order is undecided, since the lowest states are too close to rank with confidence.", "A distortion to a lower symmetry strains the crystal by up to 0.7% and shifts atoms by up to 0.02 Å, which is averaged out in the structure that is given.", "Any gap is under 0.05 eV, as the valence and conduction bands touch or nearly do. r²SCAN puts the filled 5f levels of plutonium too high and the empty ones too low, which can close a gap, and then makes its magnetic order unreliable.", "Spin–orbit coupling's change in the states at the Fermi level is so large that it may come from a sharp peak in the density of states, and is then unreliable."]}, "run_times": {"relaxation_and_ground_state": ["The learned potential PET-OMat, first guess at the structure, which DFT may not use (15 atoms): 6 s on 4 vCPUs (Intel Xeon).", "r²SCAN+rVV10 single point (15 atoms, 25 k-points, spin-polarised): 2.9 min on 4 vCPUs (Intel Xeon).", "r²SCAN+rVV10 single point, 6 runs (spin-polarised): from 37 s (15 atoms, 4×4×4 k-mesh, light settings) to 13 min (30 atoms, 32 k-points, light settings) on 16 vCPUs (Intel Xeon), summing to 35 min.", "r²SCAN+rVV10 single point (15 atoms, 192 k-points, spin-polarised): 12 min on 32 vCPUs (Intel Xeon).", "r²SCAN+rVV10 relaxation, 2 runs (spin-polarised): 4.3 min (15 atoms, 108 k-points, 6 steps) and 21 min (30 atoms, 48 k-points, 5 steps) on 16 vCPUs (Intel Xeon).", "r²SCAN+rVV10 relaxation, 3 runs (15 atoms, spin-polarised): from 25 min (108 k-points, 5 steps) to 34 min (192 k-points, 4 steps) on 32 vCPUs (Intel Xeon), summing to 84 min.", "r²SCAN+rVV10 relaxation, with its SCF unconverged, 3 runs (15 atoms, spin-polarised): from 6.4 min (108 k-points) to 12 min (192 k-points) on 16 vCPUs (Intel Xeon), summing to 30 min.", "r²SCAN+rVV10 single point with band energies, with its SCF unconverged, 6 runs (15 atoms, 192 k-points, spin-polarised): from 6.3 min to 22 min (both of those: bands at 139 k-points) on 16 vCPUs (Intel Xeon), summing to 80 min.", "r²SCAN+rVV10 single point with band energies, 4 runs (15 atoms, 192 k-points, spin-polarised): from 11 min (bands at 45 k-points) to 32 min (bands at 139 k-points) on 32 vCPUs (Intel Xeon), summing to 76 min.", "r²SCAN+rVV10 single point with density of states (15 atoms, 48 k-points, 384-point k-mesh for the density of states, spin-polarised): 9.1 min on 16 vCPUs (Intel Xeon).", "r²SCAN+rVV10+SOC single point with density of states (15 atoms, 48 k-points, 384-point k-mesh for the density of states): 27 min on 16 vCPUs (Intel Xeon).", "Together these used 147 vCPU-hours."]}}